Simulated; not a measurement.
{"formula": "Y3NCl6", "space_group": "P-1", "property": "relaxed structure and formation energy", "method": {"name": "r²SCAN", "program": "dft", "known_error": "On oxides and halides in our tests, it missed measured formation enthalpies by 0.07 eV per atom and volumes by 1% on average. Its competing phases and elements may have used any of our builds. Put on one zero, their energies agreed within 0.13 meV per atom in nine of ten, but about one magnetic run in fifty ended in another state."}, "notes": ["A learned potential took the relaxation's first steps, and DFT finished it. No distortion of lower symmetry was looked for, except any that an order of spins or orbitals brings, so the crystal may be unstable against one.", "The hull is built from a list of measured and predicted phases of these elements, in the same method. Most of those were relaxed by a learned potential and then loosely by DFT, which in a few left the potential's cell as it was.", "In our tests the cohesive energies of 22 transition metals missed by 0.4 eV per atom on average, and a compound carries its elements' errors in proportion.", "A label such as Y1 counts that element's sites, in the structure's order.", "The formation energy is relative to hcp Y (ferromagnetic in r²SCAN, unlike the real metal; the moments lower that metal by about 40 meV per Y atom), N₂ molecules and Cl₂ molecules.", "Our list of phases has no other structure of this formula, so none was compared.", "The gap of a halide in r²SCAN is typically 25 to 35% too narrow, by our tests."], "values": {"formation_energy_eV_per_atom": -2.524, "energy_above_hull_meV_per_atom": 3, "cohesive_energy_eV_per_atom": 5.02, "band_gap_eV": 4.15, "gap_is_direct": false, "least_direct_gap_eV": 4.21, "density_g_per_cm3": 3.46, "volume_Å3_per_atom": 23.69, "magnetic_order": "none", "dimensions_of_bonding": 3, "is_polar": false, "nearest_neighbours_Å": {"Y–N": 2.2, "Y–Cl": 2.63}, "neighbours": {"Y1": "2 N at 2.24 and 2.27 Å (83° apart) and 6 Cl (5 at 2.82 to 2.91 and 1 at 3.28 Å) [YN₂Cl₆ square antiprism; 1 more Cl at 3.89 Å]", "Y2": "1 N at 2.22 Å and 7 Cl at 2.63 to 3.30 Å", "Y3": "1 N at 2.20 Å and 6 Cl at 2.64 to 2.95 Å", "N": "4 Y at 2.20 to 2.27 Å", "Cl1": "4 Y (2 at 2.85 and 2 at 2.86 Å)", "Cl2": "4 Y (2 at 2.74 and 2 at 3.28 Å, the nearest two 180° apart)", "Cl3 and Cl6": "3 Y at 2.66 to 2.99 Å", "Cl4": "3 Y (1 at 2.79, 1 at 2.86 and 1 at 2.91 Å)", "Cl5": "2 Y at 2.63 and 2.64 Å (86° apart)", "Cl7": "4 Y (2 at 2.82, 1 at 2.95 and 1 at 3.30 Å)"}, "shortest_distances_of_other_pairs_Å": {"Y–Y": 3.38}, "lowest_mixture_of_other_formulas": [{"formula": "Y2NCl3", "space_group": "Pbcn", "share_of_atoms": 0.6, "formation_energy_eV_per_atom": -2.461, "structure_is_by_analogy": true}, {"formula": "YCl3", "space_group": "C2/m", "share_of_atoms": 0.4, "formation_energy_eV_per_atom": -2.627, "structure_is_from": "the Materials Project"}], "energy_above_that_mixture_meV_per_atom": 3}, "structure": {"cell": {"a": 7.031, "b": 8.107, "c": 9.721, "alpha": 76.09, "beta": 70.98, "gamma": 65.71}, "sites": [["Y", "2i", 0.2623, 0.0803, 0.1252], ["Y", "2i", 0.2818, 0.0696, 0.7237], ["Y", "2i", 0.4095, 0.4094, 0.8186], ["N", "2i", 0.4068, 0.1303, 0.8803], ["Cl", "1a", 0, 0, 0], ["Cl", "1c", 0, 0.5, 0], ["Cl", "2i", 0.1652, 0.7607, 0.2879], ["Cl", "2i", 0.1761, 0.7806, 0.7061], ["Cl", "2i", 0.2864, 0.3935, 0.5944], ["Cl", "2i", 0.3025, 0.0813, 0.4093], ["Cl", "2i", 0.4637, 0.3258, 0.1057]], "relaxed_in": "r²SCAN", "before_relaxation": {"source": "a guess, made by putting other elements into another crystal's structure, and relaxing or resizing it with learned potentials", "space_group": "P-1", "cell": {"a": 7.049, "b": 8.116, "c": 9.731, "alpha": 75.88, "beta": 71.02, "gamma": 65.46}, "sites": [["Y", "2i", 0.263, 0.0803, 0.125], ["Y", "2i", 0.2798, 0.0704, 0.7235], ["Y", "2i", 0.4092, 0.4114, 0.817], ["N", "2i", 0.4055, 0.131, 0.8802], ["Cl", "1a", 0, 0, 0], ["Cl", "1c", 0, 0.5, 0], ["Cl", "2i", 0.1666, 0.7598, 0.2891], ["Cl", "2i", 0.1754, 0.7814, 0.7058], ["Cl", "2i", 0.2897, 0.3928, 0.5931], ["Cl", "2i", 0.3047, 0.0833, 0.4074], ["Cl", "2i", 0.4685, 0.3239, 0.1027]]}}, "notes_on_the_results": {"notes": ["Through its 2 N and 6 Cl, Y1 shares faces with 3 Y, edges with 4 Y, and corners with 4 Y. Through its 1 N and 7 Cl, Y2 shares faces with 2 Y, edges with 4 Y, and corners with 4 Y. Through its 1 N and 6 Cl, Y3 shares a face with 1 Y, edges with 5 Y, and corners with 4 Y.", "The relaxed crystal is itself among the listed phases, one built by analogy with a form of Gd₃NCl₆.", "No moments survive from a start with parallel spins.", "The band gap is indirect, from the zone-boundary point k = (0, 0, 0.5) to the zone-boundary point k = (0.5, 0, 0). The least direct gap lies at the zone-boundary point k = (0, 0, 0.5). Here k is in the reciprocal axes of the conventional cell."]}, "run_times": {"relaxation_and_ground_state": ["The learned potential PET-MAD, first guess at the structure, which DFT may not use (20 atoms): 10 s on 4 vCPUs (AMD EPYC).", "r²SCAN single point, 2 runs (20 atoms): 7 s (90 k-points) and 13 s (24 k-points, spin-polarised) on 16 vCPUs.", "r²SCAN relaxation (20 atoms, 24 k-points, 6 steps): 12 s on 16 vCPUs (Intel Xeon).", "r²SCAN single point with band energies, 2 runs (20 atoms, 24 k-points): 8 s (bands at 29 k-points) and 10 s (bands at 94 k-points) on 16 vCPUs (AMD EPYC).", "Together these used 14 vCPU-minutes."]}}